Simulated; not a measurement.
{"series": "Quadrupole couplings: single H atoms in oxygen vacancies in amorphous In–Ga–Zn oxide (In:Ga:Zn = 2:3:1)", "what_changes": "the site", "about": "These values are gathered from the members' own records, and the series may have further members that aren't given here. A pair of members is compared in the methods that have both. The methods disagree on it if two put it in opposite orders, each by more than any stated margin, and it's otherwise too close to tell if one is within that margin. Signs are counted likewise. A percentage is null where the mean size is within the margin. Agreement between methods doesn't show that they're right.", "quantities": [{"quantity": "the size of ⁷¹Ga's C_Q at the nearest metal to an H on metal at charge +1, in MHz", "methods_and_checks": ["Plane-wave PAW DFT in VASP 6.6.1, with the potentials In_d, Ga_d_GW, Zn, O and H, at 450 eV, in a periodic amorphous cell of about 72 metal atoms, made self-consistent at the one k-point (¼, ¼, ¼). Each run begins with a rough one in PBEsol, which in a charged cell gives a BRMIX warning, as it starts from neutral atoms. Every run is a single point at a structure that r²SCAN relaxed in our DFT code, in a cell that a learned potential had quenched. A defect's structure is a minimum from a search about one site. It needn't be the lowest there, nor its charge the stable one. The cell has one defect for about 100 O, and a uniform background cancels any charge. Its O are matched to the perfect film's by the least movement, which also names any vacant site, and a distance from the defect is from the nearest of that site and its H. r²SCAN and LAK are meta-GGAs, and HSE06 is a screened hybrid. A quadrupole coupling, as NMR sees it, is C_Q = eQV_zz/h, where V_zz is the largest principal value in size of the electric field gradient at the nucleus, with the atoms at rest and no spin. η is that tensor's asymmetry, from 0 to 1, and near 1 the sign of C_Q means little. Q is 2.85783 for ²H, −25.58 for ¹⁷O, 772 for ¹¹⁵In, 107 for ⁷¹Ga and 122 for ⁶⁷Zn, in mb (Pyykkö, Mol. Phys. 116, 1328, 2018), the last good to 8%. The cores are frozen, so their polarisation is left out. The atoms described are any H, any hydroxyl's O, the nearest metal to any H on metal and, where electrons are trapped, the nearby metal or pair of metals whose spheres gain most s electrons in r²SCAN. Beside an H, those must also match the metals that hold the electrons in our DFT code. If that leaves no O or no metal, the most changed one is added, which is that within 4 Å whose 1s level the defect moves most, up or down. In, Ga and Zn count as bonded to O within 2.65, 2.35 and 2.5 Å, and to H within 2.45, 2.2 and 2.25, and H to O within 1.3. Against PySCF's r²SCAN with all electrons in 11 small molecules, the gradients at In, Ga and Zn were on average 10 to 12% too small with the usual potentials, and 2 to 4% with semicore ones, which free the next s and p shells. With either they were about 4% too small at O, and 3% too large at H. In four cells of amorphous InGaZnO₄, semicore potentials raised In's by 10%, Ga's by 9% and Zn's by 4%. No value here is corrected for that. In five defects' cells with the usual potentials, a cutoff of 600 eV or four k-points moved an element's in r²SCAN by under 1% on average. No larger cell was tried, and no second code has repeated a film. Against seven measured couplings of Zn, Ga and O in crystalline oxides and hydroxides, r²SCAN's median miss was 20%, which misses our bar of 15%, LAK's 20% and HSE06's 18%. r²SCAN's were 20 to 26% too small at three Ga, 43% at the one Zn, and up to 17% too large at three O. With semicore potentials, which we tried afterwards, its median miss was 18%. We found none at In or H, or in a film."], "members": [{"member": "cell 1, site 162, Ga 37 (3 O and 1 H)", "r²SCAN": 14.6, "LAK": 14.5, "HSE06": 15.0}, {"member": "cell 1, site 167, Ga 49 (3 O and 1 H)", "note": "Its form leaves a lasting rearrangement of the film.", "r²SCAN": 22.4, "LAK": 22.3, "HSE06": 22.8}, {"member": "cell 1, site 82, Ga 30 (3 O and 1 H)", "r²SCAN": 13.8, "LAK": 13.7, "HSE06": 14.5}, {"member": "cell 2, site 117, Ga 45 (4 O and 1 H)", "note": "Its form leaves a lasting rearrangement of the film.", "r²SCAN": 27.9, "LAK": 27.9, "HSE06": 28.8}, {"member": "cell 2, site 158, Ga 43 (3 O and 1 H)", "r²SCAN": 21.0, "LAK": 21.1, "HSE06": 22.3}, {"member": "cell 2, site 93, Ga 47 (4 O and 1 H)", "r²SCAN": 15.0, "LAK": 15.2, "HSE06": 15.5}, {"member": "cell 3, site 101, Ga 52 (3 O and 1 H)", "note": "Its form leaves a lasting rearrangement of the film.", "r²SCAN": 18.6, "LAK": 18.5, "HSE06": 18.9}, {"member": "cell 3, site 127, Ga 37 (4 O and 1 H)", "note": "Its form leaves a lasting rearrangement of the film.", "r²SCAN": 20.1, "LAK": 20.1, "HSE06": 20.7}, {"member": "cell 4, site 146, Ga 59 (3 O and 1 H)", "r²SCAN": 8.4, "LAK": 8.5, "HSE06": 8.6}, {"member": "cell 4, site 168, Ga 50 (3 O and 1 H)", "r²SCAN": 25.3, "LAK": 25.2, "HSE06": 26.9}, {"member": "cell 5, site 104, Ga 48 (3 O and 1 H)", "r²SCAN": 3.1, "LAK": 2.9, "HSE06": 3.1}, {"member": "cell 5, site 122, Ga 28 (4 O and 1 H)", "note": "Its form leaves a lasting rearrangement of the film.", "r²SCAN": 26.9, "LAK": 26.9, "HSE06": 27.5}, {"member": "cell 5, site 133, Ga 47 (3 O and 1 H)", "r²SCAN": 21.6, "LAK": 21.5, "HSE06": 22.3}, {"member": "cell 6, site 103, Ga 49 (4 O and 1 H)", "r²SCAN": 24.3, "LAK": 24.4, "HSE06": 25.0}, {"member": "cell 6, site 116, Ga 52 (3 O and 1 H)", "note": "Its form leaves a lasting rearrangement of the film.", "r²SCAN": 16.4, "LAK": 16.6, "HSE06": 16.8}, {"member": "cell 6, site 72, Ga 46 (3 O and 1 H)", "r²SCAN": 8.5, "LAK": 8.4, "HSE06": 8.6}, {"member": "cell 7, site 124, Ga 27 (3 O and 1 H)", "r²SCAN": 10.8, "LAK": 10.8, "HSE06": 11.2}, {"member": "cell 7, site 98, Ga 50 (3 O and 1 H)", "note": "Its form leaves a lasting rearrangement of the film.", "r²SCAN": 29.7, "LAK": 29.7, "HSE06": 31.2}, {"member": "cell 8, site 117, Ga 36 (4 O and 1 H)", "r²SCAN": 22.8, "LAK": 22.8, "HSE06": 24.0}]}, {"quantity": "the size of ⁷¹Ga's C_Q at the nearest metal to an H on metal at charge −1 (with two electrons trapped on metals), in MHz", "methods_and_checks": ["Plane-wave PAW DFT in VASP 6.6.1, with the potentials In_d, Ga_d_GW, Zn, O and H, at 450 eV, in a periodic amorphous cell of about 72 metal atoms, made self-consistent at the one k-point (¼, ¼, ¼). Each run begins with a rough one in PBEsol, which in a charged cell gives a BRMIX warning, as it starts from neutral atoms. Every run is a single point at a structure that r²SCAN relaxed in our DFT code, in a cell that a learned potential had quenched. A defect's structure is a minimum from a search about one site. It needn't be the lowest there, nor its charge the stable one. The cell has one defect for about 100 O, and a uniform background cancels any charge. Its O are matched to the perfect film's by the least movement, which also names any vacant site, and a distance from the defect is from the nearest of that site and its H. r²SCAN and LAK are meta-GGAs, and HSE06 is a screened hybrid. A quadrupole coupling, as NMR sees it, is C_Q = eQV_zz/h, where V_zz is the largest principal value in size of the electric field gradient at the nucleus, with the atoms at rest and no spin. η is that tensor's asymmetry, from 0 to 1, and near 1 the sign of C_Q means little. Q is 2.85783 for ²H, −25.58 for ¹⁷O, 772 for ¹¹⁵In, 107 for ⁷¹Ga and 122 for ⁶⁷Zn, in mb (Pyykkö, Mol. Phys. 116, 1328, 2018), the last good to 8%. The cores are frozen, so their polarisation is left out. The atoms described are any H, any hydroxyl's O, the nearest metal to any H on metal and, where electrons are trapped, the nearby metal or pair of metals whose spheres gain most s electrons in r²SCAN. Beside an H, those must also match the metals that hold the electrons in our DFT code. If that leaves no O or no metal, the most changed one is added, which is that within 4 Å whose 1s level the defect moves most, up or down. In, Ga and Zn count as bonded to O within 2.65, 2.35 and 2.5 Å, and to H within 2.45, 2.2 and 2.25, and H to O within 1.3. Against PySCF's r²SCAN with all electrons in 11 small molecules, the gradients at In, Ga and Zn were on average 10 to 12% too small with the usual potentials, and 2 to 4% with semicore ones, which free the next s and p shells. With either they were about 4% too small at O, and 3% too large at H. In four cells of amorphous InGaZnO₄, semicore potentials raised In's by 10%, Ga's by 9% and Zn's by 4%. No value here is corrected for that. In five defects' cells with the usual potentials, a cutoff of 600 eV or four k-points moved an element's in r²SCAN by under 1% on average. No larger cell was tried, and no second code has repeated a film. Against seven measured couplings of Zn, Ga and O in crystalline oxides and hydroxides, r²SCAN's median miss was 20%, which misses our bar of 15%, LAK's 20% and HSE06's 18%. r²SCAN's were 20 to 26% too small at three Ga, 43% at the one Zn, and up to 17% too large at three O. With semicore potentials, which we tried afterwards, its median miss was 18%. We found none at In or H, or in a film."], "members": [{"member": "cell 1, site 162, Ga 43 (3 O and 1 H)", "note": "Its form is shallow in r²SCAN, and may ionise in a larger cell. Its form lies over another that a wider search found at its site. Its form is of a sort that in HSE06 is almost never as stable as charge +1, except in Ga-rich films with no In.", "r²SCAN": 14.3, "LAK": 14.3, "HSE06": 15.2}, {"member": "cell 1, site 167, Ga 56 (3 O and 1 H)", "note": "Its form lies over another that a wider search found at its site. Its form is of a sort that in HSE06 is almost never as stable as charge +1, except in Ga-rich films with no In.", "r²SCAN": 37.6, "LAK": 37.7, "HSE06": 38.8}, {"member": "cell 1, site 167, from a later search, Ga 49 (4 O and 1 H)", "note": "Its form is shallow in r²SCAN, and may ionise in a larger cell. Its form lies over another that a wider search found at its site. Its form is of a sort that in HSE06 is almost never as stable as charge +1, except in Ga-rich films with no In.", "r²SCAN": 17.0, "LAK": 17.4, "HSE06": 17.6}, {"member": "cell 1, site 82, Ga 30 (3 O and 1 H)", "note": "Its form lies over another that a wider search found at its site. Its form is of a sort that in HSE06 is almost never as stable as charge +1, except in Ga-rich films with no In.", "r²SCAN": 15.2, "LAK": 15.4, "HSE06": 15.7}, {"member": "cell 2, site 117, Ga 29 (3 O and 1 H)", "note": "Its form is shallow in r²SCAN, and may ionise in a larger cell. Its form lies over another that a wider search found at its site. Its form is of a sort that in HSE06 is almost never as stable as charge +1, except in Ga-rich films with no In.", "r²SCAN": 15.6, "LAK": 15.4, "HSE06": 15.9}, {"member": "cell 2, site 158, Ga 43 (3 O and 1 H)", "note": "Its form is shallow in r²SCAN, and may ionise in a larger cell. Its form leaves a lasting rearrangement of the film. Its form is of a sort that in HSE06 is almost never as stable as charge +1, except in Ga-rich films with no In.", "r²SCAN": 24.1, "LAK": 24.1, "HSE06": 25.4}, {"member": "cell 2, site 93, Ga 47 (4 O and 1 H)", "note": "Its form is shallow in r²SCAN, and may ionise in a larger cell. Its form lies over another that a wider search found at its site. Its form is of a sort that in HSE06 is almost never as stable as charge +1, except in Ga-rich films with no In.", "r²SCAN": 17.9, "LAK": 18.2, "HSE06": 18.5}, {"member": "cell 2, site 93, from a later search, Ga 47 (4 O and 1 H)", "note": "Its form is shallow in r²SCAN, and may ionise in a larger cell. Its form is of a sort that in HSE06 is almost never as stable as charge +1, except in Ga-rich films with no In.", "r²SCAN": 12.6, "LAK": 12.7, "HSE06": 12.9}, {"member": "cell 3, site 101, Ga 52 (3 O and 1 H)", "note": "Its form leaves a lasting rearrangement of the film. Its form is of a sort that in HSE06 is almost never as stable as charge +1, except in Ga-rich films with no In.", "r²SCAN": 28.8, "LAK": 28.8, "HSE06": 29.3}, {"member": "cell 3, site 127, Ga 37 (4 O and 1 H)", "note": "Its form is shallow in r²SCAN, and may ionise in a larger cell. Its form is of a sort that in HSE06 is almost never as stable as charge +1, except in Ga-rich films with no In.", "r²SCAN": 24.9, "LAK": 24.8, "HSE06": 25.5}, {"member": "cell 4, site 146, Ga 59 (3 O and 1 H)", "note": "Its form is of a sort that in HSE06 is almost never as stable as charge +1, except in Ga-rich films with no In.", "r²SCAN": 35.8, "LAK": 36.1, "HSE06": 36.5}, {"member": "cell 4, site 97, Ga 43 (4 O and 1 H)", "note": "Its form is shallow in r²SCAN, and may ionise in a larger cell. Its form leaves a lasting rearrangement of the film. Its form lies over another that a wider search found at its site. Its form is of a sort that in HSE06 is almost never as stable as charge +1, except in Ga-rich films with no In.", "r²SCAN": 24.8, "LAK": 24.8, "HSE06": 25.3}, {"member": "cell 5, site 104, Ga 48 (4 O and 1 H)", "note": "Its form is shallow in r²SCAN, and may ionise in a larger cell. Its form lies over another that a wider search found at its site. Its form is of a sort that in HSE06 is almost never as stable as charge +1, except in Ga-rich films with no In.", "r²SCAN": 7.8, "LAK": 7.8, "HSE06": 7.6}, {"member": "cell 5, site 122, Ga 33 (3 O and 1 H)", "note": "Its form is shallow in r²SCAN, and may ionise in a larger cell. Its form is of a sort that in HSE06 is almost never as stable as charge +1, except in Ga-rich films with no In.", "r²SCAN": 20.7, "LAK": 20.8, "HSE06": 21.2}, {"member": "cell 5, site 133, Ga 47 (3 O and 1 H)", "note": "Its form is shallow in r²SCAN, and may ionise in a larger cell. Its form lies over another that a wider search found at its site. Its form is of a sort that in HSE06 is almost never as stable as charge +1, except in Ga-rich films with no In.", "r²SCAN": 23.4, "LAK": 23.3, "HSE06": 24.1}, {"member": "cell 6, site 103, Ga 24 (4 O and 1 H)", "note": "Its form is of a sort that in HSE06 is almost never as stable as charge +1, except in Ga-rich films with no In.", "r²SCAN": 31.8, "LAK": 32.1, "HSE06": 32.6}, {"member": "cell 6, site 116, Ga 52 (3 O and 1 H)", "note": "Its form lies over another that a wider search found at its site. Its form is of a sort that in HSE06 is almost never as stable as charge +1, except in Ga-rich films with no In.", "r²SCAN": 32.9, "LAK": 33.1, "HSE06": 33.6}, {"member": "cell 7, site 124, Ga 31 (3 O and 1 H)", "note": "Its form leaves a lasting rearrangement of the film. Its form is of a sort that in HSE06 is almost never as stable as charge +1, except in Ga-rich films with no In. Its form relaxes to another structure in HSE06.", "r²SCAN": 24.5, "LAK": 24.5, "HSE06": 25.0}, {"member": "cell 7, site 98, Ga 48 (4 O and 1 H)", "note": "Its form lies over another that a wider search found at its site. Its form is of a sort that in HSE06 is almost never as stable as charge +1, except in Ga-rich films with no In.", "r²SCAN": 11.9, "LAK": 11.8, "HSE06": 12.1}, {"member": "cell 8, site 117, Ga 36 (4 O and 1 H)", "note": "Its form lies over another that a wider search found at its site. Its form is of a sort that in HSE06 is almost never as stable as charge +1, except in Ga-rich films with no In.", "r²SCAN": 10.7, "LAK": 10.8, "HSE06": 11.4}, {"note": "Its form is shallow in r²SCAN, and may ionise in a larger cell. Its form is of a sort that in HSE06 is almost never as stable as charge +1, except in Ga-rich films with no In.", "r²SCAN": 22.5, "LAK": 22.6, "HSE06": 23.1}], "agreement": {"margin": 0.2, "all methods": {"on_each_member's_sign": {"agree": 21, "disagree": 0}, "on_each_pair's_order": {"agree": 205, "disagree": 1, "too_close_to_tell": 4}}, "LAK against r²SCAN": {"on_each_member's_sign": {"agree": 21, "disagree": 0}, "on_each_pair's_order": {"agree": 208, "disagree": 0, "too_close_to_tell": 2}, "mean_difference": 0.081, "mean_absolute_difference_as_percent_of_the_mean_size": 0.6, "mean_absolute_difference_in_changes_between_members_as_percent_of_their_mean_size": 1.8}, "HSE06 against r²SCAN": {"on_each_member's_sign": {"agree": 21, "disagree": 0}, "on_each_pair's_order": {"agree": 205, "disagree": 1, "too_close_to_tell": 4}, "mean_difference": 0.595, "mean_absolute_difference_as_percent_of_the_mean_size": 2.8, "mean_absolute_difference_in_changes_between_members_as_percent_of_their_mean_size": 3.5}}}, {"quantity": "the size of ⁷¹Ga's C_Q at a metal with a share of the trapped electrons at charge −1 (with two electrons trapped on metals), in MHz", "methods_and_checks": ["Plane-wave PAW DFT in VASP 6.6.1, with the potentials In_d, Ga_d_GW, Zn, O and H, at 450 eV, in a periodic amorphous cell of about 72 metal atoms, made self-consistent at the one k-point (¼, ¼, ¼). Each run begins with a rough one in PBEsol, which in a charged cell gives a BRMIX warning, as it starts from neutral atoms. Every run is a single point at a structure that r²SCAN relaxed in our DFT code, in a cell that a learned potential had quenched. A defect's structure is a minimum from a search about one site. It needn't be the lowest there, nor its charge the stable one. The cell has one defect for about 100 O, and a uniform background cancels any charge. Its O are matched to the perfect film's by the least movement, which also names any vacant site, and a distance from the defect is from the nearest of that site and its H. r²SCAN and LAK are meta-GGAs, and HSE06 is a screened hybrid. A quadrupole coupling, as NMR sees it, is C_Q = eQV_zz/h, where V_zz is the largest principal value in size of the electric field gradient at the nucleus, with the atoms at rest and no spin. η is that tensor's asymmetry, from 0 to 1, and near 1 the sign of C_Q means little. Q is 2.85783 for ²H, −25.58 for ¹⁷O, 772 for ¹¹⁵In, 107 for ⁷¹Ga and 122 for ⁶⁷Zn, in mb (Pyykkö, Mol. Phys. 116, 1328, 2018), the last good to 8%. The cores are frozen, so their polarisation is left out. The atoms described are any H, any hydroxyl's O, the nearest metal to any H on metal and, where electrons are trapped, the nearby metal or pair of metals whose spheres gain most s electrons in r²SCAN. Beside an H, those must also match the metals that hold the electrons in our DFT code. If that leaves no O or no metal, the most changed one is added, which is that within 4 Å whose 1s level the defect moves most, up or down. In, Ga and Zn count as bonded to O within 2.65, 2.35 and 2.5 Å, and to H within 2.45, 2.2 and 2.25, and H to O within 1.3. Against PySCF's r²SCAN with all electrons in 11 small molecules, the gradients at In, Ga and Zn were on average 10 to 12% too small with the usual potentials, and 2 to 4% with semicore ones, which free the next s and p shells. With either they were about 4% too small at O, and 3% too large at H. In four cells of amorphous InGaZnO₄, semicore potentials raised In's by 10%, Ga's by 9% and Zn's by 4%. No value here is corrected for that. In five defects' cells with the usual potentials, a cutoff of 600 eV or four k-points moved an element's in r²SCAN by under 1% on average. No larger cell was tried, and no second code has repeated a film. Against seven measured couplings of Zn, Ga and O in crystalline oxides and hydroxides, r²SCAN's median miss was 20%, which misses our bar of 15%, LAK's 20% and HSE06's 18%. r²SCAN's were 20 to 26% too small at three Ga, 43% at the one Zn, and up to 17% too large at three O. With semicore potentials, which we tried afterwards, its median miss was 18%. We found none at In or H, or in a film."], "members": [{"member": "cell 1, site 162, Ga 48 (3 O)", "note": "Its form is shallow in r²SCAN, and may ionise in a larger cell. Its form lies over another that a wider search found at its site. Its form is of a sort that in HSE06 is almost never as stable as charge +1, except in Ga-rich films with no In.", "r²SCAN": 18.6, "LAK": 20.7, "HSE06": 19.8}, {"member": "cell 1, site 162, from a later search, Ga 37 (3 O)", "note": "Its form is of a sort that in HSE06 is almost never as stable as charge +1, except in Ga-rich films with no In.", "r²SCAN": 22.9, "LAK": 24.3, "HSE06": 23.5}, {"member": "cell 1, site 167, Ga 32 (3 O)", "note": "Its form lies over another that a wider search found at its site. Its form is of a sort that in HSE06 is almost never as stable as charge +1, except in Ga-rich films with no In.", "r²SCAN": 26.6, "LAK": 28.2, "HSE06": 28.3}, {"member": "cell 1, site 167, from a later search, Ga 56 (3 O)", "note": "Its form is shallow in r²SCAN, and may ionise in a larger cell. Its form lies over another that a wider search found at its site. Its form is of a sort that in HSE06 is almost never as stable as charge +1, except in Ga-rich films with no In.", "r²SCAN": 26.7, "LAK": 28.4, "HSE06": 28.3}, {"member": "cell 1, site 82, from a later search, Ga 30 (3 O)", "note": "Its form is of a sort that in HSE06 is almost never as stable as charge +1, except in Ga-rich films with no In.", "r²SCAN": 12.8, "LAK": 14.0, "HSE06": 13.3}, {"member": "cell 2, site 117, Ga 45 (3 O)", "note": "Its form is shallow in r²SCAN, and may ionise in a larger cell. Its form lies over another that a wider search found at its site. Its form is of a sort that in HSE06 is almost never as stable as charge +1, except in Ga-rich films with no In.", "r²SCAN": 28.0, "LAK": 30.0, "HSE06": 29.4}, {"member": "cell 2, site 93, Ga 49 (4 O)", "note": "Its form is shallow in r²SCAN, and may ionise in a larger cell. Its form lies over another that a wider search found at its site. Its form is of a sort that in HSE06 is almost never as stable as charge +1, except in Ga-rich films with no In.", "r²SCAN": 16.2, "LAK": 17.2, "HSE06": 17.1}, {"member": "cell 2, site 93, Ga 54 (3 O)", "note": "Its form is shallow in r²SCAN, and may ionise in a larger cell. Its form lies over another that a wider search found at its site. Its form is of a sort that in HSE06 is almost never as stable as charge +1, except in Ga-rich films with no In.", "r²SCAN": 22.0, "LAK": 22.8, "HSE06": 23.0}, {"member": "cell 3, site 127, Ga 44 (3 O)", "note": "Its form is shallow in r²SCAN, and may ionise in a larger cell. Its form is of a sort that in HSE06 is almost never as stable as charge +1, except in Ga-rich films with no In.", "r²SCAN": 22.2, "LAK": 24.6, "HSE06": 23.4}, {"note": "Its form is of a sort that in HSE06 is almost never as stable as charge +1, except in Ga-rich films with no In.", "r²SCAN": 14.1, "LAK": 15.8, "HSE06": 14.7}, {"member": "cell 4, site 168, Ga 50 (3 O)", "note": "Its form is of a sort that in HSE06 is almost never as stable as charge +1, except in Ga-rich films with no In.", "r²SCAN": 17.2, "LAK": 18.2, "HSE06": 18.3}, {"member": "cell 4, site 168, Ga 54 (3 O)", "note": "Its form is of a sort that in HSE06 is almost never as stable as charge +1, except in Ga-rich films with no In.", "r²SCAN": 29.0, "LAK": 30.4, "HSE06": 30.3}, {"member": "cell 5, site 104, Ga 47 (3 O)", "note": "Its form is shallow in r²SCAN, and may ionise in a larger cell. Its form lies over another that a wider search found at its site. Its form is of a sort that in HSE06 is almost never as stable as charge +1, except in Ga-rich films with no In.", "r²SCAN": 14.2, "LAK": 13.3, "HSE06": 14.5}, {"member": "cell 5, site 133, Ga 51 (4 O)", "note": "Its form is shallow in r²SCAN, and may ionise in a larger cell. Its form lies over another that a wider search found at its site. Its form is of a sort that in HSE06 is almost never as stable as charge +1, except in Ga-rich films with no In.", "r²SCAN": 9.4, "LAK": 10.1, "HSE06": 10.1}, {"member": "cell 5, site 133, from a later search, Ga 47 (3 O)", "note": "Its form is shallow in r²SCAN, and may ionise in a larger cell. Its form lies over another that a wider search found at its site. Its form is of a sort that in HSE06 is almost never as stable as charge +1, except in Ga-rich films with no In.", "LAK": 27.7, "HSE06": 28.0}, {"member": "cell 6, site 103, Ga 49 (3 O)", "note": "Its form is of a sort that in HSE06 is almost never as stable as charge +1, except in Ga-rich films with no In.", "r²SCAN": 18.0, "LAK": 19.1, "HSE06": 18.6}, {"member": "cell 6, site 116, Ga 43 (3 O)", "note": "Its form lies over another that a wider search found at its site. Its form is of a sort that in HSE06 is almost never as stable as charge +1, except in Ga-rich films with no In.", "r²SCAN": 28.6, "LAK": 29.8, "HSE06": 30.1}, {"member": "cell 6, site 72, Ga 46 (3 O)", "note": "Its form is of a sort that in HSE06 is almost never as stable as charge +1, except in Ga-rich films with no In.", "r²SCAN": 7.3, "LAK": 8.6, "HSE06": 7.9}, {"member": "cell 6, site 72, Ga 54 (3 O)", "note": "Its form is of a sort that in HSE06 is almost never as stable as charge +1, except in Ga-rich films with no In.", "r²SCAN": 22.0, "LAK": 23.2, "HSE06": 22.9}, {"member": "cell 7, site 124, Ga 27 (3 O)", "note": "Its form leaves a lasting rearrangement of the film. Its form is of a sort that in HSE06 is almost never as stable as charge +1, except in Ga-rich films with no In. Its form relaxes to another structure in HSE06.", "r²SCAN": 13.5, "LAK": 15.5, "HSE06": 14.1}, {"member": "cell 7, site 93, Ga 41 (3 O)", "note": "Its form lies over another that a wider search found at its site. Its form is of a sort that in HSE06 is almost never as stable as charge +1, except in Ga-rich films with no In.", "r²SCAN": 9.2, "LAK": 9.5, "HSE06": 9.6}, {"member": "cell 7, site 98, Ga 28 (3 O)", "note": "Its form lies over another that a wider search found at its site. Its form is of a sort that in HSE06 is almost never as stable as charge +1, except in Ga-rich films with no In.", "r²SCAN": 28.1, "LAK": 28.1, "HSE06": 28.8}, {"member": "cell 7, site 98, Ga 50 (3 O)", "note": "Its form lies over another that a wider search found at its site. Its form is of a sort that in HSE06 is almost never as stable as charge +1, except in Ga-rich films with no In.", "r²SCAN": 35.0, "LAK": 36.0, "HSE06": 36.3}, {"member": "cell 8, site 119, Ga 48 (3 O)", "note": "Its form is shallow in r²SCAN, and may ionise in a larger cell. Its form leaves a lasting rearrangement of the film. Its form is of a sort that in HSE06 is almost never as stable as charge +1, except in Ga-rich films with no In.", "r²SCAN": 28.3, "LAK": 30.3, "HSE06": 29.4}]}, {"quantity": "the size of ²H's C_Q at an H on metal at charge −1 (with two electrons trapped on metals), in MHz", "methods_and_checks": ["Plane-wave PAW DFT in VASP 6.6.1, with the potentials In_d, Ga_d_GW, Zn, O and H, at 450 eV, in a periodic amorphous cell of about 72 metal atoms, made self-consistent at the one k-point (¼, ¼, ¼). Each run begins with a rough one in PBEsol, which in a charged cell gives a BRMIX warning, as it starts from neutral atoms. Every run is a single point at a structure that r²SCAN relaxed in our DFT code, in a cell that a learned potential had quenched. A defect's structure is a minimum from a search about one site. It needn't be the lowest there, nor its charge the stable one. The cell has one defect for about 100 O, and a uniform background cancels any charge. Its O are matched to the perfect film's by the least movement, which also names any vacant site, and a distance from the defect is from the nearest of that site and its H. r²SCAN and LAK are meta-GGAs, and HSE06 is a screened hybrid. A quadrupole coupling, as NMR sees it, is C_Q = eQV_zz/h, where V_zz is the largest principal value in size of the electric field gradient at the nucleus, with the atoms at rest and no spin. η is that tensor's asymmetry, from 0 to 1, and near 1 the sign of C_Q means little. Q is 2.85783 for ²H, −25.58 for ¹⁷O, 772 for ¹¹⁵In, 107 for ⁷¹Ga and 122 for ⁶⁷Zn, in mb (Pyykkö, Mol. Phys. 116, 1328, 2018), the last good to 8%. The cores are frozen, so their polarisation is left out. The atoms described are any H, any hydroxyl's O, the nearest metal to any H on metal and, where electrons are trapped, the nearby metal or pair of metals whose spheres gain most s electrons in r²SCAN. Beside an H, those must also match the metals that hold the electrons in our DFT code. If that leaves no O or no metal, the most changed one is added, which is that within 4 Å whose 1s level the defect moves most, up or down. In, Ga and Zn count as bonded to O within 2.65, 2.35 and 2.5 Å, and to H within 2.45, 2.2 and 2.25, and H to O within 1.3. Against PySCF's r²SCAN with all electrons in 11 small molecules, the gradients at In, Ga and Zn were on average 10 to 12% too small with the usual potentials, and 2 to 4% with semicore ones, which free the next s and p shells. With either they were about 4% too small at O, and 3% too large at H. In four cells of amorphous InGaZnO₄, semicore potentials raised In's by 10%, Ga's by 9% and Zn's by 4%. No value here is corrected for that. In five defects' cells with the usual potentials, a cutoff of 600 eV or four k-points moved an element's in r²SCAN by under 1% on average. No larger cell was tried, and no second code has repeated a film. Against seven measured couplings of Zn, Ga and O in crystalline oxides and hydroxides, r²SCAN's median miss was 20%, which misses our bar of 15%, LAK's 20% and HSE06's 18%. r²SCAN's were 20 to 26% too small at three Ga, 43% at the one Zn, and up to 17% too large at three O. With semicore potentials, which we tried afterwards, its median miss was 18%. We found none at In or H, or in a film."], "members": [{"note": "Its form is shallow in r²SCAN, and may ionise in a larger cell. Its form lies over another that a wider search found at its site. Its form is of a sort that in HSE06 is almost never as stable as charge +1, except in Ga-rich films with no In.", "r²SCAN": 0.099, "LAK": 0.103, "HSE06": 0.103}, {"note": "Its form is of a sort that in HSE06 is almost never as stable as charge +1, except in Ga-rich films with no In.", "r²SCAN": 0.078, "LAK": 0.08, "HSE06": 0.08}, {"note": "Its form lies over another that a wider search found at its site. Its form is of a sort that in HSE06 is almost never as stable as charge +1, except in Ga-rich films with no In.", "r²SCAN": 0.089, "LAK": 0.093, "HSE06": 0.09}, {"note": "Its form is shallow in r²SCAN, and may ionise in a larger cell. Its form lies over another that a wider search found at its site. Its form is of a sort that in HSE06 is almost never as stable as charge +1, except in Ga-rich films with no In.", "r²SCAN": 0.04, "LAK": 0.041, "HSE06": 0.042}, {"note": "Its form lies over another that a wider search found at its site. Its form is of a sort that in HSE06 is almost never as stable as charge +1, except in Ga-rich films with no In.", "r²SCAN": 0.078, "LAK": 0.081, "HSE06": 0.08}, {"note": "Its form is of a sort that in HSE06 is almost never as stable as charge +1, except in Ga-rich films with no In.", "r²SCAN": 0.033, "LAK": 0.035, "HSE06": 0.036}, {"note": "Its form is shallow in r²SCAN, and may ionise in a larger cell. Its form lies over another that a wider search found at its site. Its form is of a sort that in HSE06 is almost never as stable as charge +1, except in Ga-rich films with no In.", "r²SCAN": 0.08, "LAK": 0.084, "HSE06": 0.081}, {"note": "Its form is shallow in r²SCAN, and may ionise in a larger cell. Its form leaves a lasting rearrangement of the film. Its form is of a sort that in HSE06 is almost never as stable as charge +1, except in Ga-rich films with no In.", "r²SCAN": 0.11, "LAK": 0.114, "HSE06": 0.112}, {"note": "Its form is shallow in r²SCAN, and may ionise in a larger cell. Its form lies over another that a wider search found at its site. Its form is of a sort that in HSE06 is almost never as stable as charge +1, except in Ga-rich films with no In.", "r²SCAN": 0.07, "LAK": 0.072, "HSE06": 0.073}, {"note": "Its form is shallow in r²SCAN, and may ionise in a larger cell. Its form is of a sort that in HSE06 is almost never as stable as charge +1, except in Ga-rich films with no In.", "r²SCAN": 0.084, "LAK": 0.086, "HSE06": 0.087}, {"note": "Its form leaves a lasting rearrangement of the film. Its form is of a sort that in HSE06 is almost never as stable as charge +1, except in Ga-rich films with no In.", "r²SCAN": 0.086, "LAK": 0.089, "HSE06": 0.086}, {"note": "Its form is shallow in r²SCAN, and may ionise in a larger cell. Its form is of a sort that in HSE06 is almost never as stable as charge +1, except in Ga-rich films with no In.", "r²SCAN": 0.071, "LAK": 0.074, "HSE06": 0.072}, {"note": "Its form is of a sort that in HSE06 is almost never as stable as charge +1, except in Ga-rich films with no In.", "r²SCAN": 0.044, "LAK": 0.045, "HSE06": 0.045}, {"note": "Its form is of a sort that in HSE06 is almost never as stable as charge +1, except in Ga-rich films with no In.", "r²SCAN": 0.088, "LAK": 0.092, "HSE06": 0.088}, {"note": "Its form is of a sort that in HSE06 is almost never as stable as charge +1, except in Ga-rich films with no In.", "r²SCAN": 0.043, "LAK": 0.045, "HSE06": 0.044}, {"note": "Its form is shallow in r²SCAN, and may ionise in a larger cell. Its form leaves a lasting rearrangement of the film. Its form lies over another that a wider search found at its site. Its form is of a sort that in HSE06 is almost never as stable as charge +1, except in Ga-rich films with no In.", "r²SCAN": 0.06, "LAK": 0.063, "HSE06": 0.06}, {"note": "Its form is shallow in r²SCAN, and may ionise in a larger cell. Its form lies over another that a wider search found at its site. Its form is of a sort that in HSE06 is almost never as stable as charge +1, except in Ga-rich films with no In.", "r²SCAN": 0.083, "LAK": 0.086, "HSE06": 0.087}, {"note": "Its form is shallow in r²SCAN, and may ionise in a larger cell. Its form is of a sort that in HSE06 is almost never as stable as charge +1, except in Ga-rich films with no In.", "r²SCAN": 0.068, "LAK": 0.071}, {"note": "Its form is shallow in r²SCAN, and may ionise in a larger cell. Its form lies over another that a wider search found at its site. Its form is of a sort that in HSE06 is almost never as stable as charge +1, except in Ga-rich films with no In.", "r²SCAN": 0.068, "LAK": 0.071, "HSE06": 0.068}, {"note": "Its form is shallow in r²SCAN, and may ionise in a larger cell. Its form lies over another that a wider search found at its site. Its form is of a sort that in HSE06 is almost never as stable as charge +1, except in Ga-rich films with no In.", "r²SCAN": 0.036, "LAK": 0.037, "HSE06": 0.038}, {"note": "Its form is of a sort that in HSE06 is almost never as stable as charge +1, except in Ga-rich films with no In.", "r²SCAN": 0.041, "LAK": 0.042, "HSE06": 0.042}, {"note": "Its form lies over another that a wider search found at its site. Its form is of a sort that in HSE06 is almost never as stable as charge +1, except in Ga-rich films with no In.", "r²SCAN": 0.083, "LAK": 0.086, "HSE06": 0.083}, {"note": "Its form is of a sort that in HSE06 is almost never as stable as charge +1, except in Ga-rich films with no In.", "r²SCAN": 0.041, "LAK": 0.043, "HSE06": 0.042}, {"note": "Its form leaves a lasting rearrangement of the film. Its form is of a sort that in HSE06 is almost never as stable as charge +1, except in Ga-rich films with no In. Its form relaxes to another structure in HSE06.", "r²SCAN": 0.083, "LAK": 0.086, "HSE06": 0.083}, {"note": "Its form lies over another that a wider search found at its site. Its form is of a sort that in HSE06 is almost never as stable as charge +1, except in Ga-rich films with no In.", "r²SCAN": 0.052, "LAK": 0.054, "HSE06": 0.054}, {"note": "Its form is of a sort that in HSE06 is almost never as stable as charge +1, except in Ga-rich films with no In.", "r²SCAN": 0.047, "LAK": 0.049, "HSE06": 0.048}, {"note": "Its form lies over another that a wider search found at its site. Its form is of a sort that in HSE06 is almost never as stable as charge +1, except in Ga-rich films with no In.", "r²SCAN": 0.055, "LAK": 0.057, "HSE06": 0.056}, {"note": "Its form lies over another that a wider search found at its site. Its form is of a sort that in HSE06 is almost never as stable as charge +1, except in Ga-rich films with no In.", "r²SCAN": 0.058, "LAK": 0.06, "HSE06": 0.058}, {"note": "Its form is shallow in r²SCAN, and may ionise in a larger cell. Its form leaves a lasting rearrangement of the film. Its form is of a sort that in HSE06 is almost never as stable as charge +1, except in Ga-rich films with no In.", "r²SCAN": 0.059, "LAK": 0.061, "HSE06": 0.062}, {"note": "Its form is shallow in r²SCAN, and may ionise in a larger cell. Its form is of a sort that in HSE06 is almost never as stable as charge +1, except in Ga-rich films with no In.", "r²SCAN": 0.063, "HSE06": 0.064}]}, {"quantity": "the size of ²H's C_Q at an H on metal at charge +1, in MHz", "methods_and_checks": ["Plane-wave PAW DFT in VASP 6.6.1, with the potentials In_d, Ga_d_GW, Zn, O and H, at 450 eV, in a periodic amorphous cell of about 72 metal atoms, made self-consistent at the one k-point (¼, ¼, ¼). Each run begins with a rough one in PBEsol, which in a charged cell gives a BRMIX warning, as it starts from neutral atoms. Every run is a single point at a structure that r²SCAN relaxed in our DFT code, in a cell that a learned potential had quenched. A defect's structure is a minimum from a search about one site. It needn't be the lowest there, nor its charge the stable one. The cell has one defect for about 100 O, and a uniform background cancels any charge. Its O are matched to the perfect film's by the least movement, which also names any vacant site, and a distance from the defect is from the nearest of that site and its H. r²SCAN and LAK are meta-GGAs, and HSE06 is a screened hybrid. A quadrupole coupling, as NMR sees it, is C_Q = eQV_zz/h, where V_zz is the largest principal value in size of the electric field gradient at the nucleus, with the atoms at rest and no spin. η is that tensor's asymmetry, from 0 to 1, and near 1 the sign of C_Q means little. Q is 2.85783 for ²H, −25.58 for ¹⁷O, 772 for ¹¹⁵In, 107 for ⁷¹Ga and 122 for ⁶⁷Zn, in mb (Pyykkö, Mol. Phys. 116, 1328, 2018), the last good to 8%. The cores are frozen, so their polarisation is left out. The atoms described are any H, any hydroxyl's O, the nearest metal to any H on metal and, where electrons are trapped, the nearby metal or pair of metals whose spheres gain most s electrons in r²SCAN. Beside an H, those must also match the metals that hold the electrons in our DFT code. If that leaves no O or no metal, the most changed one is added, which is that within 4 Å whose 1s level the defect moves most, up or down. In, Ga and Zn count as bonded to O within 2.65, 2.35 and 2.5 Å, and to H within 2.45, 2.2 and 2.25, and H to O within 1.3. Against PySCF's r²SCAN with all electrons in 11 small molecules, the gradients at In, Ga and Zn were on average 10 to 12% too small with the usual potentials, and 2 to 4% with semicore ones, which free the next s and p shells. With either they were about 4% too small at O, and 3% too large at H. In four cells of amorphous InGaZnO₄, semicore potentials raised In's by 10%, Ga's by 9% and Zn's by 4%. No value here is corrected for that. In five defects' cells with the usual potentials, a cutoff of 600 eV or four k-points moved an element's in r²SCAN by under 1% on average. No larger cell was tried, and no second code has repeated a film. Against seven measured couplings of Zn, Ga and O in crystalline oxides and hydroxides, r²SCAN's median miss was 20%, which misses our bar of 15%, LAK's 20% and HSE06's 18%. r²SCAN's were 20 to 26% too small at three Ga, 43% at the one Zn, and up to 17% too large at three O. With semicore potentials, which we tried afterwards, its median miss was 18%. We found none at In or H, or in a film."], "members": [{"r²SCAN": 0.073, "LAK": 0.076, "HSE06": 0.074}, {"note": "Its form leaves a lasting rearrangement of the film.", "r²SCAN": 0.072, "LAK": 0.075, "HSE06": 0.074}, {"r²SCAN": 0.1, "LAK": 0.103, "HSE06": 0.102}, {"note": "Its form leaves a lasting rearrangement of the film.", "r²SCAN": 0.062, "LAK": 0.064, "HSE06": 0.063}, {"r²SCAN": 0.095, "LAK": 0.099, "HSE06": 0.097}, {"LAK": 0.068, "HSE06": 0.068}, {"note": "Its form leaves a lasting rearrangement of the film.", "r²SCAN": 0.082, "LAK": 0.085, "HSE06": 0.083}, {"note": "Its form leaves a lasting rearrangement of the film.", "r²SCAN": 0.061, "LAK": 0.063, "HSE06": 0.063}, {"r²SCAN": 0.042, "LAK": 0.043, "HSE06": 0.043}, {"LAK": 0.072, "HSE06": 0.07}, {"r²SCAN": 0.097, "LAK": 0.1, "HSE06": 0.1}, {"r²SCAN": 0.031, "LAK": 0.032, "HSE06": 0.032}, {"HSE06": 0.068}, {"note": "Its form leaves a lasting rearrangement of the film.", "r²SCAN": 0.063, "HSE06": 0.065}, {"r²SCAN": 0.062, "LAK": 0.065, "HSE06": 0.063}, {"r²SCAN": 0.051, "LAK": 0.053, "HSE06": 0.053}, {"note": "Its form leaves a lasting rearrangement of the film.", "HSE06": 0.068}, {"LAK": 0.072, "HSE06": 0.07}, {"r²SCAN": 0.077, "LAK": 0.081, "HSE06": 0.079}, {"r²SCAN": 0.025, "LAK": 0.027, "HSE06": 0.026}, {"note": "Its form leaves a lasting rearrangement of the film.", "r²SCAN": 0.076, "LAK": 0.079, "HSE06": 0.078}, {"r²SCAN": 0.048, "LAK": 0.049, "HSE06": 0.05}, {"note": "Its form leaves a lasting rearrangement of the film.", "r²SCAN": 0.052, "LAK": 0.054, "HSE06": 0.053}]}, {"quantity": "the size of ¹¹⁵In's C_Q at a metal with a share of the trapped electrons at charge −1 (with two electrons trapped on metals), in MHz", "methods_and_checks": ["Plane-wave PAW DFT in VASP 6.6.1, with the potentials In_d, Ga_d_GW, Zn, O and H, at 450 eV, in a periodic amorphous cell of about 72 metal atoms, made self-consistent at the one k-point (¼, ¼, ¼). Each run begins with a rough one in PBEsol, which in a charged cell gives a BRMIX warning, as it starts from neutral atoms. Every run is a single point at a structure that r²SCAN relaxed in our DFT code, in a cell that a learned potential had quenched. A defect's structure is a minimum from a search about one site. It needn't be the lowest there, nor its charge the stable one. The cell has one defect for about 100 O, and a uniform background cancels any charge. Its O are matched to the perfect film's by the least movement, which also names any vacant site, and a distance from the defect is from the nearest of that site and its H. r²SCAN and LAK are meta-GGAs, and HSE06 is a screened hybrid. A quadrupole coupling, as NMR sees it, is C_Q = eQV_zz/h, where V_zz is the largest principal value in size of the electric field gradient at the nucleus, with the atoms at rest and no spin. η is that tensor's asymmetry, from 0 to 1, and near 1 the sign of C_Q means little. Q is 2.85783 for ²H, −25.58 for ¹⁷O, 772 for ¹¹⁵In, 107 for ⁷¹Ga and 122 for ⁶⁷Zn, in mb (Pyykkö, Mol. Phys. 116, 1328, 2018), the last good to 8%. The cores are frozen, so their polarisation is left out. The atoms described are any H, any hydroxyl's O, the nearest metal to any H on metal and, where electrons are trapped, the nearby metal or pair of metals whose spheres gain most s electrons in r²SCAN. Beside an H, those must also match the metals that hold the electrons in our DFT code. If that leaves no O or no metal, the most changed one is added, which is that within 4 Å whose 1s level the defect moves most, up or down. In, Ga and Zn count as bonded to O within 2.65, 2.35 and 2.5 Å, and to H within 2.45, 2.2 and 2.25, and H to O within 1.3. Against PySCF's r²SCAN with all electrons in 11 small molecules, the gradients at In, Ga and Zn were on average 10 to 12% too small with the usual potentials, and 2 to 4% with semicore ones, which free the next s and p shells. With either they were about 4% too small at O, and 3% too large at H. In four cells of amorphous InGaZnO₄, semicore potentials raised In's by 10%, Ga's by 9% and Zn's by 4%. No value here is corrected for that. In five defects' cells with the usual potentials, a cutoff of 600 eV or four k-points moved an element's in r²SCAN by under 1% on average. No larger cell was tried, and no second code has repeated a film. Against seven measured couplings of Zn, Ga and O in crystalline oxides and hydroxides, r²SCAN's median miss was 20%, which misses our bar of 15%, LAK's 20% and HSE06's 18%. r²SCAN's were 20 to 26% too small at three Ga, 43% at the one Zn, and up to 17% too large at three O. With semicore potentials, which we tried afterwards, its median miss was 18%. We found none at In or H, or in a film."], "members": [{"member": "cell 1, site 162, In 15 (5 O)", "note": "Its form is shallow in r²SCAN, and may ionise in a larger cell. Its form lies over another that a wider search found at its site. Its form is of a sort that in HSE06 is almost never as stable as charge +1, except in Ga-rich films with no In.", "r²SCAN": 178.0, "LAK": 174.0, "HSE06": 182.0}, {"member": "cell 1, site 82, In 1 (4 O)", "note": "Its form lies over another that a wider search found at its site. Its form is of a sort that in HSE06 is almost never as stable as charge +1, except in Ga-rich films with no In.", "r²SCAN": 95.0, "LAK": 91.0, "HSE06": 101.0}, {"member": "cell 1, site 82, In 5 (4 O)", "note": "Its form lies over another that a wider search found at its site. Its form is of a sort that in HSE06 is almost never as stable as charge +1, except in Ga-rich films with no In.", "r²SCAN": 237.0, "LAK": 238.0, "HSE06": 246.0}, {"member": "cell 1, site 82, from a later search, In 14 (4 O)", "note": "Its form is of a sort that in HSE06 is almost never as stable as charge +1, except in Ga-rich films with no In.", "r²SCAN": 237.0, "LAK": 250.0, "HSE06": 253.0}, {"member": "cell 2, site 117, In 7 (4 O)", "note": "Its form is shallow in r²SCAN, and may ionise in a larger cell. Its form lies over another that a wider search found at its site. Its form is of a sort that in HSE06 is almost never as stable as charge +1, except in Ga-rich films with no In.", "r²SCAN": 344.0, "LAK": 346.0, "HSE06": 363.0}, {"member": "cell 2, site 158, In 23 (3 O)", "note": "Its form is shallow in r²SCAN, and may ionise in a larger cell. Its form leaves a lasting rearrangement of the film. Its form is of a sort that in HSE06 is almost never as stable as charge +1, except in Ga-rich films with no In.", "r²SCAN": 220.0, "LAK": 228.0, "HSE06": 226.0}, {"member": "cell 2, site 93, from a later search, In 9 (3 O)", "note": "Its form is shallow in r²SCAN, and may ionise in a larger cell. Its form is of a sort that in HSE06 is almost never as stable as charge +1, except in Ga-rich films with no In.", "r²SCAN": 281.0, "LAK": 287.0, "HSE06": 292.0}, {"member": "cell 3, site 101, In 13 (3 O)", "note": "Its form leaves a lasting rearrangement of the film. Its form is of a sort that in HSE06 is almost never as stable as charge +1, except in Ga-rich films with no In.", "r²SCAN": 370.0, "LAK": 376.0, "HSE06": 392.0}, {"member": "cell 3, site 127, In 4 (4 O and 1 H)", "note": "Its form is shallow in r²SCAN, and may ionise in a larger cell. Its form is of a sort that in HSE06 is almost never as stable as charge +1, except in Ga-rich films with no In.", "r²SCAN": 230.0, "LAK": 245.0, "HSE06": 252.0}, {"note": "Its form is of a sort that in HSE06 is almost never as stable as charge +1, except in Ga-rich films with no In.", "r²SCAN": 162.0, "LAK": 171.0, "HSE06": 175.0}, {"member": "cell 4, site 146, In 17 (4 O)", "note": "Its form is of a sort that in HSE06 is almost never as stable as charge +1, except in Ga-rich films with no In.", "r²SCAN": 240.0, "LAK": 247.0, "HSE06": 257.0}, {"member": "cell 4, site 146, In 23 (4 O)", "note": "Its form is of a sort that in HSE06 is almost never as stable as charge +1, except in Ga-rich films with no In.", "r²SCAN": 205.0, "LAK": 211.0, "HSE06": 219.0}, {"member": "cell 4, site 97, In 0 (4 O)", "note": "Its form is shallow in r²SCAN, and may ionise in a larger cell. Its form leaves a lasting rearrangement of the film. Its form lies over another that a wider search found at its site. Its form is of a sort that in HSE06 is almost never as stable as charge +1, except in Ga-rich films with no In.", "r²SCAN": 210.0, "LAK": 230.0, "HSE06": 227.0}, {"member": "cell 4, site 97, In 5 (5 O)", "note": "Its form is shallow in r²SCAN, and may ionise in a larger cell. Its form leaves a lasting rearrangement of the film. Its form lies over another that a wider search found at its site. Its form is of a sort that in HSE06 is almost never as stable as charge +1, except in Ga-rich films with no In.", "r²SCAN": 328.0, "LAK": 345.0, "HSE06": 348.0}, {"member": "cell 5, site 104, In 5 (4 O)", "note": "Its form is shallow in r²SCAN, and may ionise in a larger cell. Its form lies over another that a wider search found at its site. Its form is of a sort that in HSE06 is almost never as stable as charge +1, except in Ga-rich films with no In.", "r²SCAN": 189.0, "LAK": 207.0, "HSE06": 211.0}, {"member": "cell 5, site 122, In 19 (4 O)", "note": "Its form is shallow in r²SCAN, and may ionise in a larger cell. Its form is of a sort that in HSE06 is almost never as stable as charge +1, except in Ga-rich films with no In.", "r²SCAN": 224.0, "LAK": 238.0, "HSE06": 242.0}, {"member": "cell 5, site 133, In 10 (5 O)", "note": "Its form is shallow in r²SCAN, and may ionise in a larger cell. Its form lies over another that a wider search found at its site. Its form is of a sort that in HSE06 is almost never as stable as charge +1, except in Ga-rich films with no In.", "r²SCAN": 165.0, "LAK": 172.0, "HSE06": 182.0}, {"member": "cell 5, site 133, from a later search, In 16 (3 O and 1 H)", "note": "Its form is shallow in r²SCAN, and may ionise in a larger cell. Its form lies over another that a wider search found at its site. Its form is of a sort that in HSE06 is almost never as stable as charge +1, except in Ga-rich films with no In.", "r²SCAN": 175.0, "LAK": 182.0, "HSE06": 191.0}, {"member": "cell 6, site 103, In 1 (4 O)", "note": "Its form is of a sort that in HSE06 is almost never as stable as charge +1, except in Ga-rich films with no In.", "r²SCAN": 392.0, "LAK": 403.0, "HSE06": 417.0}, {"member": "cell 7, site 124, In 19 (4 O)", "note": "Its form leaves a lasting rearrangement of the film. Its form is of a sort that in HSE06 is almost never as stable as charge +1, except in Ga-rich films with no In. Its form relaxes to another structure in HSE06.", "r²SCAN": 363.0, "LAK": 374.0, "HSE06": 388.0}, {"member": "cell 7, site 93, In 3 (3 O)", "note": "Its form lies over another that a wider search found at its site. Its form is of a sort that in HSE06 is almost never as stable as charge +1, except in Ga-rich films with no In.", "r²SCAN": 353.0, "LAK": 367.0, "HSE06": 377.0}, {"member": "cell 7, site 93, from a later search, In 0 (4 O)", "note": "Its form is of a sort that in HSE06 is almost never as stable as charge +1, except in Ga-rich films with no In.", "r²SCAN": 175.0, "LAK": 181.0, "HSE06": 185.0}, {"member": "cell 7, site 93, from a later search, In 10 (3 O)", "note": "Its form is of a sort that in HSE06 is almost never as stable as charge +1, except in Ga-rich films with no In.", "r²SCAN": 216.0, "LAK": 231.0, "HSE06": 232.0}, {"member": "cell 8, site 117, In 23 (4 O)", "note": "Its form lies over another that a wider search found at its site. Its form is of a sort that in HSE06 is almost never as stable as charge +1, except in Ga-rich films with no In.", "r²SCAN": 268.0, "LAK": 278.0, "HSE06": 285.0}, {"member": "cell 8, site 119, In 20 (4 O and 1 H)", "note": "Its form is shallow in r²SCAN, and may ionise in a larger cell. Its form leaves a lasting rearrangement of the film. Its form is of a sort that in HSE06 is almost never as stable as charge +1, except in Ga-rich films with no In.", "r²SCAN": 279.0, "LAK": 282.0, "HSE06": 294.0}, {"note": "Its form is shallow in r²SCAN, and may ionise in a larger cell. Its form is of a sort that in HSE06 is almost never as stable as charge +1, except in Ga-rich films with no In.", "r²SCAN": 314.0, "LAK": 334.0, "HSE06": 334.0}], "agreement": {"margin": 2.0, "all methods": {"on_each_member's_sign": {"agree": 26, "disagree": 0}, "on_each_pair's_order": {"agree": 308, "disagree": 5, "too_close_to_tell": 12}}, "LAK against r²SCAN": {"on_each_member's_sign": {"agree": 26, "disagree": 0}, "on_each_pair's_order": {"agree": 309, "disagree": 5, "too_close_to_tell": 11}, "mean_difference": 9.15, "mean_absolute_difference_as_percent_of_the_mean_size": 3.9, "mean_absolute_difference_in_changes_between_members_as_percent_of_their_mean_size": 8.6}, "HSE06 against r²SCAN": {"on_each_member's_sign": {"agree": 26, "disagree": 0}, "on_each_pair's_order": {"agree": 315, "disagree": 4, "too_close_to_tell": 6}, "mean_difference": 16.2, "mean_absolute_difference_as_percent_of_the_mean_size": 6.5, "mean_absolute_difference_in_changes_between_members_as_percent_of_their_mean_size": 7.6}}}, {"quantity": "the size of ¹⁷O's C_Q at the most changed O within 4 Å at charge −1 (with two electrons trapped on metals), in MHz", "methods_and_checks": ["Plane-wave PAW DFT in VASP 6.6.1, with the potentials In_d, Ga_d_GW, Zn, O and H, at 450 eV, in a periodic amorphous cell of about 72 metal atoms, made self-consistent at the one k-point (¼, ¼, ¼). Each run begins with a rough one in PBEsol, which in a charged cell gives a BRMIX warning, as it starts from neutral atoms. Every run is a single point at a structure that r²SCAN relaxed in our DFT code, in a cell that a learned potential had quenched. A defect's structure is a minimum from a search about one site. It needn't be the lowest there, nor its charge the stable one. The cell has one defect for about 100 O, and a uniform background cancels any charge. Its O are matched to the perfect film's by the least movement, which also names any vacant site, and a distance from the defect is from the nearest of that site and its H. r²SCAN and LAK are meta-GGAs, and HSE06 is a screened hybrid. A quadrupole coupling, as NMR sees it, is C_Q = eQV_zz/h, where V_zz is the largest principal value in size of the electric field gradient at the nucleus, with the atoms at rest and no spin. η is that tensor's asymmetry, from 0 to 1, and near 1 the sign of C_Q means little. Q is 2.85783 for ²H, −25.58 for ¹⁷O, 772 for ¹¹⁵In, 107 for ⁷¹Ga and 122 for ⁶⁷Zn, in mb (Pyykkö, Mol. Phys. 116, 1328, 2018), the last good to 8%. The cores are frozen, so their polarisation is left out. The atoms described are any H, any hydroxyl's O, the nearest metal to any H on metal and, where electrons are trapped, the nearby metal or pair of metals whose spheres gain most s electrons in r²SCAN. Beside an H, those must also match the metals that hold the electrons in our DFT code. If that leaves no O or no metal, the most changed one is added, which is that within 4 Å whose 1s level the defect moves most, up or down. In, Ga and Zn count as bonded to O within 2.65, 2.35 and 2.5 Å, and to H within 2.45, 2.2 and 2.25, and H to O within 1.3. Against PySCF's r²SCAN with all electrons in 11 small molecules, the gradients at In, Ga and Zn were on average 10 to 12% too small with the usual potentials, and 2 to 4% with semicore ones, which free the next s and p shells. With either they were about 4% too small at O, and 3% too large at H. In four cells of amorphous InGaZnO₄, semicore potentials raised In's by 10%, Ga's by 9% and Zn's by 4%. No value here is corrected for that. In five defects' cells with the usual potentials, a cutoff of 600 eV or four k-points moved an element's in r²SCAN by under 1% on average. No larger cell was tried, and no second code has repeated a film. Against seven measured couplings of Zn, Ga and O in crystalline oxides and hydroxides, r²SCAN's median miss was 20%, which misses our bar of 15%, LAK's 20% and HSE06's 18%. r²SCAN's were 20 to 26% too small at three Ga, 43% at the one Zn, and up to 17% too large at three O. With semicore potentials, which we tried afterwards, its median miss was 18%. We found none at In or H, or in a film."], "members": [{"member": "cell 1, site 162, O 135 (InGa2)", "note": "Its form is shallow in r²SCAN, and may ionise in a larger cell. Its form lies over another that a wider search found at its site. Its form is of a sort that in HSE06 is almost never as stable as charge +1, except in Ga-rich films with no In.", "r²SCAN": 5.13, "LAK": 4.9, "HSE06": 5.38}, {"member": "cell 1, site 162, from a later search, O 165 (InGa2)", "note": "Its form is of a sort that in HSE06 is almost never as stable as charge +1, except in Ga-rich films with no In.", "r²SCAN": 6.98, "LAK": 6.62, "HSE06": 7.12}, {"member": "cell 1, site 167, O 83 (GaZn2)", "note": "Its form lies over another that a wider search found at its site. Its form is of a sort that in HSE06 is almost never as stable as charge +1, except in Ga-rich films with no In.", "r²SCAN": 5.27, "LAK": 4.86}, {"member": "cell 1, site 167, from a later search, O 73 (Ga2Zn)", "note": "Its form is shallow in r²SCAN, and may ionise in a larger cell. Its form lies over another that a wider search found at its site. Its form is of a sort that in HSE06 is almost never as stable as charge +1, except in Ga-rich films with no In.", "r²SCAN": 5.7, "LAK": 5.48, "HSE06": 5.85}, {"member": "cell 1, site 82, O 108 (In2Ga)", "note": "Its form lies over another that a wider search found at its site. Its form is of a sort that in HSE06 is almost never as stable as charge +1, except in Ga-rich films with no In.", "r²SCAN": 5.77, "LAK": 5.41, "HSE06": 6.02}, {"note": "Its form is of a sort that in HSE06 is almost never as stable as charge +1, except in Ga-rich films with no In.", "r²SCAN": 5.5, "LAK": 5.14, "HSE06": 5.77}, {"member": "cell 2, site 117, O 85 (InGaZn)", "note": "Its form is shallow in r²SCAN, and may ionise in a larger cell. Its form lies over another that a wider search found at its site. Its form is of a sort that in HSE06 is almost never as stable as charge +1, except in Ga-rich films with no In.", "r²SCAN": 3.86, "LAK": 3.74, "HSE06": 4.05}, {"member": "cell 2, site 158, O 97 (In2Ga2)", "note": "Its form is shallow in r²SCAN, and may ionise in a larger cell. Its form leaves a lasting rearrangement of the film. Its form is of a sort that in HSE06 is almost never as stable as charge +1, except in Ga-rich films with no In.", "r²SCAN": 2.92, "LAK": 2.92, "HSE06": 3.04}, {"member": "cell 2, site 93, O 171 (Ga3)", "note": "Its form is shallow in r²SCAN, and may ionise in a larger cell. Its form lies over another that a wider search found at its site. Its form is of a sort that in HSE06 is almost never as stable as charge +1, except in Ga-rich films with no In.", "r²SCAN": 3.14, "LAK": 2.94, "HSE06": 3.25}, {"member": "cell 2, site 93, from a later search, O 138 (InGaZn)", "note": "Its form is shallow in r²SCAN, and may ionise in a larger cell. Its form is of a sort that in HSE06 is almost never as stable as charge +1, except in Ga-rich films with no In.", "r²SCAN": 3.33, "LAK": 3.15, "HSE06": 3.53}, {"member": "cell 3, site 101, O 133 (In2Zn)", "note": "Its form leaves a lasting rearrangement of the film. Its form is of a sort that in HSE06 is almost never as stable as charge +1, except in Ga-rich films with no In.", "r²SCAN": 4.48, "LAK": 4.09, "HSE06": 4.75}, {"member": "cell 3, site 127, O 75 (Ga3)", "note": "Its form is shallow in r²SCAN, and may ionise in a larger cell. Its form is of a sort that in HSE06 is almost never as stable as charge +1, except in Ga-rich films with no In.", "r²SCAN": 5.9, "HSE06": 6.1}, {"note": "Its form is of a sort that in HSE06 is almost never as stable as charge +1, except in Ga-rich films with no In.", "r²SCAN": 4.59, "LAK": 4.29, "HSE06": 4.75}, {"member": "cell 4, site 146, O 112 (In2GaZn)", "note": "Its form is of a sort that in HSE06 is almost never as stable as charge +1, except in Ga-rich films with no In.", "r²SCAN": 2.65, "LAK": 2.62, "HSE06": 2.68}, {"member": "cell 4, site 168, O 141 (In2GaZn)", "note": "Its form is of a sort that in HSE06 is almost never as stable as charge +1, except in Ga-rich films with no In.", "r²SCAN": 2.55, "LAK": 2.38, "HSE06": 2.69}, {"member": "cell 4, site 97, O 156 (In3)", "note": "Its form is shallow in r²SCAN, and may ionise in a larger cell. Its form leaves a lasting rearrangement of the film. Its form lies over another that a wider search found at its site. Its form is of a sort that in HSE06 is almost never as stable as charge +1, except in Ga-rich films with no In.", "r²SCAN": 4.41, "LAK": 4.24, "HSE06": 4.72}, {"note": "Its form is shallow in r²SCAN, and may ionise in a larger cell. Its form lies over another that a wider search found at its site. Its form is of a sort that in HSE06 is almost never as stable as charge +1, except in Ga-rich films with no In.", "r²SCAN": 2.49, "LAK": 2.37, "HSE06": 2.54}, {"member": "cell 5, site 122, O 168 (In2GaZn)", "note": "Its form is shallow in r²SCAN, and may ionise in a larger cell. Its form is of a sort that in HSE06 is almost never as stable as charge +1, except in Ga-rich films with no In.", "r²SCAN": 2.7, "LAK": 2.56, "HSE06": 2.8}, {"member": "cell 5, site 133, O 95 (InGa2Zn)", "note": "Its form is shallow in r²SCAN, and may ionise in a larger cell. Its form lies over another that a wider search found at its site. Its form is of a sort that in HSE06 is almost never as stable as charge +1, except in Ga-rich films with no In.", "r²SCAN": 3.25, "LAK": 3.16, "HSE06": 3.29}, {"member": "cell 5, site 133, from a later search, O 152 (In2Ga2)", "note": "Its form is shallow in r²SCAN, and may ionise in a larger cell. Its form lies over another that a wider search found at its site. Its form is of a sort that in HSE06 is almost never as stable as charge +1, except in Ga-rich films with no In.", "r²SCAN": 2.59, "LAK": 2.45, "HSE06": 2.71}, {"member": "cell 6, site 103, O 158 (In2GaZn)", "note": "Its form is of a sort that in HSE06 is almost never as stable as charge +1, except in Ga-rich films with no In.", "r²SCAN": 2.52, "LAK": 2.4, "HSE06": 2.52}, {"member": "cell 6, site 116, O 126 (In2Ga)", "note": "Its form lies over another that a wider search found at its site. Its form is of a sort that in HSE06 is almost never as stable as charge +1, except in Ga-rich films with no In.", "r²SCAN": 4.77, "LAK": 4.45, "HSE06": 4.98}, {"member": "cell 6, site 72, O 140 (In3Ga)", "note": "Its form is of a sort that in HSE06 is almost never as stable as charge +1, except in Ga-rich films with no In.", "r²SCAN": 3.07, "LAK": 2.94, "HSE06": 3.18}, {"note": "Its form leaves a lasting rearrangement of the film. Its form is of a sort that in HSE06 is almost never as stable as charge +1, except in Ga-rich films with no In. Its form relaxes to another structure in HSE06.", "r²SCAN": 2.23, "LAK": 2.11, "HSE06": 2.44}, {"member": "cell 7, site 93, O 146 (InGaZn)", "note": "Its form lies over another that a wider search found at its site. Its form is of a sort that in HSE06 is almost never as stable as charge +1, except in Ga-rich films with no In.", "r²SCAN": 4.63, "LAK": 4.2, "HSE06": 4.86}, {"member": "cell 7, site 93, from a later search, O 118 (In2Ga)", "note": "Its form is of a sort that in HSE06 is almost never as stable as charge +1, except in Ga-rich films with no In.", "r²SCAN": 4.45, "LAK": 4.06, "HSE06": 4.69}, {"member": "cell 7, site 98, O 91 (In2GaZn)", "note": "Its form lies over another that a wider search found at its site. Its form is of a sort that in HSE06 is almost never as stable as charge +1, except in Ga-rich films with no In.", "r²SCAN": 3.06, "LAK": 2.86, "HSE06": 3.26}, {"member": "cell 8, site 117, O 92 (InGaZn2)", "note": "Its form lies over another that a wider search found at its site. Its form is of a sort that in HSE06 is almost never as stable as charge +1, except in Ga-rich films with no In.", "r²SCAN": 3.69, "LAK": 3.33, "HSE06": 3.92}, {"member": "cell 8, site 119, O 108 (Ga2Zn)", "note": "Its form is shallow in r²SCAN, and may ionise in a larger cell. Its form leaves a lasting rearrangement of the film. Its form is of a sort that in HSE06 is almost never as stable as charge +1, except in Ga-rich films with no In.", "r²SCAN": 6.12, "LAK": 5.75, "HSE06": 6.34}, {"note": "Its form is shallow in r²SCAN, and may ionise in a larger cell. Its form is of a sort that in HSE06 is almost never as stable as charge +1, except in Ga-rich films with no In.", "r²SCAN": 2.96, "LAK": 2.74, "HSE06": 3.07}]}, {"quantity": "the size of ¹⁷O's C_Q at the most changed O within 4 Å at charge +1, in MHz", "methods_and_checks": ["Plane-wave PAW DFT in VASP 6.6.1, with the potentials In_d, Ga_d_GW, Zn, O and H, at 450 eV, in a periodic amorphous cell of about 72 metal atoms, made self-consistent at the one k-point (¼, ¼, ¼). Each run begins with a rough one in PBEsol, which in a charged cell gives a BRMIX warning, as it starts from neutral atoms. Every run is a single point at a structure that r²SCAN relaxed in our DFT code, in a cell that a learned potential had quenched. A defect's structure is a minimum from a search about one site. It needn't be the lowest there, nor its charge the stable one. The cell has one defect for about 100 O, and a uniform background cancels any charge. Its O are matched to the perfect film's by the least movement, which also names any vacant site, and a distance from the defect is from the nearest of that site and its H. r²SCAN and LAK are meta-GGAs, and HSE06 is a screened hybrid. A quadrupole coupling, as NMR sees it, is C_Q = eQV_zz/h, where V_zz is the largest principal value in size of the electric field gradient at the nucleus, with the atoms at rest and no spin. η is that tensor's asymmetry, from 0 to 1, and near 1 the sign of C_Q means little. Q is 2.85783 for ²H, −25.58 for ¹⁷O, 772 for ¹¹⁵In, 107 for ⁷¹Ga and 122 for ⁶⁷Zn, in mb (Pyykkö, Mol. Phys. 116, 1328, 2018), the last good to 8%. The cores are frozen, so their polarisation is left out. The atoms described are any H, any hydroxyl's O, the nearest metal to any H on metal and, where electrons are trapped, the nearby metal or pair of metals whose spheres gain most s electrons in r²SCAN. Beside an H, those must also match the metals that hold the electrons in our DFT code. If that leaves no O or no metal, the most changed one is added, which is that within 4 Å whose 1s level the defect moves most, up or down. In, Ga and Zn count as bonded to O within 2.65, 2.35 and 2.5 Å, and to H within 2.45, 2.2 and 2.25, and H to O within 1.3. Against PySCF's r²SCAN with all electrons in 11 small molecules, the gradients at In, Ga and Zn were on average 10 to 12% too small with the usual potentials, and 2 to 4% with semicore ones, which free the next s and p shells. With either they were about 4% too small at O, and 3% too large at H. In four cells of amorphous InGaZnO₄, semicore potentials raised In's by 10%, Ga's by 9% and Zn's by 4%. No value here is corrected for that. In five defects' cells with the usual potentials, a cutoff of 600 eV or four k-points moved an element's in r²SCAN by under 1% on average. No larger cell was tried, and no second code has repeated a film. Against seven measured couplings of Zn, Ga and O in crystalline oxides and hydroxides, r²SCAN's median miss was 20%, which misses our bar of 15%, LAK's 20% and HSE06's 18%. r²SCAN's were 20 to 26% too small at three Ga, 43% at the one Zn, and up to 17% too large at three O. With semicore potentials, which we tried afterwards, its median miss was 18%. We found none at In or H, or in a film."], "members": [{"member": "cell 1, site 162, O 78 (Ga3)", "r²SCAN": 5.43, "LAK": 5.09, "HSE06": 5.62}, {"member": "cell 1, site 167, O 159 (InGa2)", "note": "Its form leaves a lasting rearrangement of the film.", "r²SCAN": 5.87, "LAK": 5.61, "HSE06": 6.02}, {"member": "cell 1, site 82, O 101 (InGaZn)", "r²SCAN": 5.15, "LAK": 4.87, "HSE06": 5.33}, {"member": "cell 2, site 117, O 107 (In2Ga)", "note": "Its form leaves a lasting rearrangement of the film.", "r²SCAN": 5.44, "LAK": 5.06, "HSE06": 5.7}, {"member": "cell 2, site 158, O 97 (InGa2)", "r²SCAN": 5.59, "LAK": 5.29, "HSE06": 5.71}, {"member": "cell 2, site 93, O 110 (Ga2Zn)", "r²SCAN": 4.77, "LAK": 4.42, "HSE06": 4.97}, {"member": "cell 3, site 101, O 107 (Ga2Zn)", "note": "Its form leaves a lasting rearrangement of the film.", "r²SCAN": 3.86, "LAK": 3.74, "HSE06": 3.97}, {"member": "cell 3, site 127, O 158 (InGaZn)", "note": "Its form leaves a lasting rearrangement of the film.", "r²SCAN": 4.63, "LAK": 4.36, "HSE06": 4.78}, {"r²SCAN": 2.24, "LAK": 2.19, "HSE06": 2.26}, {"member": "cell 4, site 146, O 87 (In3Ga)", "r²SCAN": 1.69, "LAK": 1.61, "HSE06": 1.73}, {"member": "cell 4, site 168, O 170 (In2Zn)", "r²SCAN": 3.12, "LAK": 2.87, "HSE06": 3.3}, {"member": "cell 4, site 97, O 80 (In2Ga)", "r²SCAN": 5.03, "LAK": 4.57, "HSE06": 5.32}, {"member": "cell 5, site 104, O 105 (In3Ga)", "r²SCAN": 3.29, "LAK": 3.09, "HSE06": 3.41}, {"member": "cell 5, site 122, O 86 (InGa2)", "note": "Its form leaves a lasting rearrangement of the film.", "r²SCAN": 5.87, "LAK": 5.56, "HSE06": 6.1}, {"member": "cell 5, site 133, O 143 (InGa2Zn)", "r²SCAN": 2.07, "LAK": 1.96, "HSE06": 2.13}, {"member": "cell 6, site 103, O 132 (In2Ga2)", "r²SCAN": 3.46, "LAK": 3.42, "HSE06": 3.48}, {"note": "Its form leaves a lasting rearrangement of the film.", "r²SCAN": 1.88, "LAK": 1.86, "HSE06": 1.93}, {"member": "cell 6, site 72, O 159 (In2Ga2)", "r²SCAN": 2.46, "LAK": 2.36, "HSE06": 2.57}, {"member": "cell 7, site 124, O 92 (InGa2)", "r²SCAN": 5.33, "LAK": 4.95, "HSE06": 5.55}, {"member": "cell 7, site 93, O 128 (In2Ga)", "r²SCAN": 5.23, "LAK": 4.82, "HSE06": 5.48}, {"member": "cell 7, site 98, O 87 (InGaZn)", "note": "Its form leaves a lasting rearrangement of the film.", "r²SCAN": 5.13, "LAK": 4.84, "HSE06": 5.3}, {"member": "cell 8, site 117, O 116 (InGaZn)", "r²SCAN": 4.43, "LAK": 4.09, "HSE06": 4.68}, {"member": "cell 8, site 119, O 108 (Ga2Zn)", "note": "Its form leaves a lasting rearrangement of the film.", "r²SCAN": 6.67, "LAK": 6.3, "HSE06": 6.86}]}, {"quantity": "the size of ¹¹⁵In's C_Q at the nearest metal to an H on metal at charge −1 (with two electrons trapped on metals), in MHz", "methods_and_checks": ["Plane-wave PAW DFT in VASP 6.6.1, with the potentials In_d, Ga_d_GW, Zn, O and H, at 450 eV, in a periodic amorphous cell of about 72 metal atoms, made self-consistent at the one k-point (¼, ¼, ¼). Each run begins with a rough one in PBEsol, which in a charged cell gives a BRMIX warning, as it starts from neutral atoms. Every run is a single point at a structure that r²SCAN relaxed in our DFT code, in a cell that a learned potential had quenched. A defect's structure is a minimum from a search about one site. It needn't be the lowest there, nor its charge the stable one. The cell has one defect for about 100 O, and a uniform background cancels any charge. Its O are matched to the perfect film's by the least movement, which also names any vacant site, and a distance from the defect is from the nearest of that site and its H. r²SCAN and LAK are meta-GGAs, and HSE06 is a screened hybrid. A quadrupole coupling, as NMR sees it, is C_Q = eQV_zz/h, where V_zz is the largest principal value in size of the electric field gradient at the nucleus, with the atoms at rest and no spin. η is that tensor's asymmetry, from 0 to 1, and near 1 the sign of C_Q means little. Q is 2.85783 for ²H, −25.58 for ¹⁷O, 772 for ¹¹⁵In, 107 for ⁷¹Ga and 122 for ⁶⁷Zn, in mb (Pyykkö, Mol. Phys. 116, 1328, 2018), the last good to 8%. The cores are frozen, so their polarisation is left out. The atoms described are any H, any hydroxyl's O, the nearest metal to any H on metal and, where electrons are trapped, the nearby metal or pair of metals whose spheres gain most s electrons in r²SCAN. Beside an H, those must also match the metals that hold the electrons in our DFT code. If that leaves no O or no metal, the most changed one is added, which is that within 4 Å whose 1s level the defect moves most, up or down. In, Ga and Zn count as bonded to O within 2.65, 2.35 and 2.5 Å, and to H within 2.45, 2.2 and 2.25, and H to O within 1.3. Against PySCF's r²SCAN with all electrons in 11 small molecules, the gradients at In, Ga and Zn were on average 10 to 12% too small with the usual potentials, and 2 to 4% with semicore ones, which free the next s and p shells. With either they were about 4% too small at O, and 3% too large at H. In four cells of amorphous InGaZnO₄, semicore potentials raised In's by 10%, Ga's by 9% and Zn's by 4%. No value here is corrected for that. In five defects' cells with the usual potentials, a cutoff of 600 eV or four k-points moved an element's in r²SCAN by under 1% on average. No larger cell was tried, and no second code has repeated a film. Against seven measured couplings of Zn, Ga and O in crystalline oxides and hydroxides, r²SCAN's median miss was 20%, which misses our bar of 15%, LAK's 20% and HSE06's 18%. r²SCAN's were 20 to 26% too small at three Ga, 43% at the one Zn, and up to 17% too large at three O. With semicore potentials, which we tried afterwards, its median miss was 18%. We found none at In or H, or in a film."], "members": [{"member": "cell 1, site 162, from a later search, In 17 (4 O and 1 H)", "note": "Its form is of a sort that in HSE06 is almost never as stable as charge +1, except in Ga-rich films with no In.", "r²SCAN": 364.0, "LAK": 361.0, "HSE06": 381.0}, {"member": "cell 4, site 168, In 21 (4 O and 1 H)", "note": "Its form is of a sort that in HSE06 is almost never as stable as charge +1, except in Ga-rich films with no In.", "r²SCAN": 446.0, "LAK": 443.0, "HSE06": 471.0}, {"member": "cell 6, site 72, In 20 (5 O and 1 H)", "note": "Its form is of a sort that in HSE06 is almost never as stable as charge +1, except in Ga-rich films with no In.", "r²SCAN": 304.0, "LAK": 302.0, "HSE06": 321.0}, {"member": "cell 7, site 93, In 0 (4 O and 1 H)", "note": "Its form lies over another that a wider search found at its site. Its form is of a sort that in HSE06 is almost never as stable as charge +1, except in Ga-rich films with no In.", "r²SCAN": 192.0, "LAK": 189.0, "HSE06": 198.0}, {"member": "cell 7, site 93, from a later search, In 3 (4 O and 1 H)", "note": "Its form is of a sort that in HSE06 is almost never as stable as charge +1, except in Ga-rich films with no In.", "r²SCAN": 339.0, "LAK": 338.0, "HSE06": 355.0}], "agreement": {"margin": 2.0, "all methods": {"on_each_member's_sign": {"agree": 5, "disagree": 0}, "on_each_pair's_order": {"agree": 10, "disagree": 0}}, "LAK against r²SCAN": {"on_each_member's_sign": {"agree": 5, "disagree": 0}, "on_each_pair's_order": {"agree": 10, "disagree": 0}, "mean_difference": -2.4, "mean_absolute_difference_as_percent_of_the_mean_size": 0.7, "mean_absolute_difference_in_changes_between_members_as_percent_of_their_mean_size": 0.9}, "HSE06 against r²SCAN": {"on_each_member's_sign": {"agree": 5, "disagree": 0}, "on_each_pair's_order": {"agree": 10, "disagree": 0}, "mean_difference": 16.2, "mean_absolute_difference_as_percent_of_the_mean_size": 4.9, "mean_absolute_difference_in_changes_between_members_as_percent_of_their_mean_size": 6.9}}}, {"quantity": "the size of ⁶⁷Zn's C_Q at a metal with a share of the trapped electrons at charge −1 (with two electrons trapped on metals), in MHz", "methods_and_checks": ["Plane-wave PAW DFT in VASP 6.6.1, with the potentials In_d, Ga_d_GW, Zn, O and H, at 450 eV, in a periodic amorphous cell of about 72 metal atoms, made self-consistent at the one k-point (¼, ¼, ¼). Each run begins with a rough one in PBEsol, which in a charged cell gives a BRMIX warning, as it starts from neutral atoms. Every run is a single point at a structure that r²SCAN relaxed in our DFT code, in a cell that a learned potential had quenched. A defect's structure is a minimum from a search about one site. It needn't be the lowest there, nor its charge the stable one. The cell has one defect for about 100 O, and a uniform background cancels any charge. Its O are matched to the perfect film's by the least movement, which also names any vacant site, and a distance from the defect is from the nearest of that site and its H. r²SCAN and LAK are meta-GGAs, and HSE06 is a screened hybrid. A quadrupole coupling, as NMR sees it, is C_Q = eQV_zz/h, where V_zz is the largest principal value in size of the electric field gradient at the nucleus, with the atoms at rest and no spin. η is that tensor's asymmetry, from 0 to 1, and near 1 the sign of C_Q means little. Q is 2.85783 for ²H, −25.58 for ¹⁷O, 772 for ¹¹⁵In, 107 for ⁷¹Ga and 122 for ⁶⁷Zn, in mb (Pyykkö, Mol. Phys. 116, 1328, 2018), the last good to 8%. The cores are frozen, so their polarisation is left out. The atoms described are any H, any hydroxyl's O, the nearest metal to any H on metal and, where electrons are trapped, the nearby metal or pair of metals whose spheres gain most s electrons in r²SCAN. Beside an H, those must also match the metals that hold the electrons in our DFT code. If that leaves no O or no metal, the most changed one is added, which is that within 4 Å whose 1s level the defect moves most, up or down. In, Ga and Zn count as bonded to O within 2.65, 2.35 and 2.5 Å, and to H within 2.45, 2.2 and 2.25, and H to O within 1.3. Against PySCF's r²SCAN with all electrons in 11 small molecules, the gradients at In, Ga and Zn were on average 10 to 12% too small with the usual potentials, and 2 to 4% with semicore ones, which free the next s and p shells. With either they were about 4% too small at O, and 3% too large at H. In four cells of amorphous InGaZnO₄, semicore potentials raised In's by 10%, Ga's by 9% and Zn's by 4%. No value here is corrected for that. In five defects' cells with the usual potentials, a cutoff of 600 eV or four k-points moved an element's in r²SCAN by under 1% on average. No larger cell was tried, and no second code has repeated a film. Against seven measured couplings of Zn, Ga and O in crystalline oxides and hydroxides, r²SCAN's median miss was 20%, which misses our bar of 15%, LAK's 20% and HSE06's 18%. r²SCAN's were 20 to 26% too small at three Ga, 43% at the one Zn, and up to 17% too large at three O. With semicore potentials, which we tried afterwards, its median miss was 18%. We found none at In or H, or in a film."], "members": [{"member": "cell 1, site 167, from a later search, Zn 70 (2 O and 1 H)", "note": "Its form is shallow in r²SCAN, and may ionise in a larger cell. Its form lies over another that a wider search found at its site. Its form is of a sort that in HSE06 is almost never as stable as charge +1, except in Ga-rich films with no In.", "r²SCAN": 20.6, "LAK": 21.3, "HSE06": 21.6}, {"member": "cell 6, site 116, Zn 63 (3 O)", "note": "Its form lies over another that a wider search found at its site. Its form is of a sort that in HSE06 is almost never as stable as charge +1, except in Ga-rich films with no In.", "r²SCAN": 22.7, "LAK": 23.5, "HSE06": 23.5}, {"member": "cell 8, site 117, Zn 69 (3 O)", "note": "Its form lies over another that a wider search found at its site. Its form is of a sort that in HSE06 is almost never as stable as charge +1, except in Ga-rich films with no In.", "r²SCAN": 31.6, "LAK": 32.8, "HSE06": 33.1}], "agreement": {"margin": 0.2, "all methods": {"on_each_member's_sign": {"agree": 3, "disagree": 0}, "on_each_pair's_order": {"agree": 3, "disagree": 0}}, "LAK against r²SCAN": {"on_each_member's_sign": {"agree": 3, "disagree": 0}, "on_each_pair's_order": {"agree": 3, "disagree": 0}, "mean_difference": 0.9, "mean_absolute_difference_as_percent_of_the_mean_size": 3.6, "mean_absolute_difference_in_changes_between_members_as_percent_of_their_mean_size": 4.5}, "HSE06 against r²SCAN": {"on_each_member's_sign": {"agree": 3, "disagree": 0}, "on_each_pair's_order": {"agree": 3, "disagree": 0}, "mean_difference": 1.1, "mean_absolute_difference_as_percent_of_the_mean_size": 4.4, "mean_absolute_difference_in_changes_between_members_as_percent_of_their_mean_size": 6.4}}}, {"quantity": "the size of ⁶⁷Zn's C_Q at the nearest metal to an H on metal at charge −1 (with two electrons trapped on metals), in MHz", "methods_and_checks": ["Plane-wave PAW DFT in VASP 6.6.1, with the potentials In_d, Ga_d_GW, Zn, O and H, at 450 eV, in a periodic amorphous cell of about 72 metal atoms, made self-consistent at the one k-point (¼, ¼, ¼). Each run begins with a rough one in PBEsol, which in a charged cell gives a BRMIX warning, as it starts from neutral atoms. Every run is a single point at a structure that r²SCAN relaxed in our DFT code, in a cell that a learned potential had quenched. A defect's structure is a minimum from a search about one site. It needn't be the lowest there, nor its charge the stable one. The cell has one defect for about 100 O, and a uniform background cancels any charge. Its O are matched to the perfect film's by the least movement, which also names any vacant site, and a distance from the defect is from the nearest of that site and its H. r²SCAN and LAK are meta-GGAs, and HSE06 is a screened hybrid. A quadrupole coupling, as NMR sees it, is C_Q = eQV_zz/h, where V_zz is the largest principal value in size of the electric field gradient at the nucleus, with the atoms at rest and no spin. η is that tensor's asymmetry, from 0 to 1, and near 1 the sign of C_Q means little. Q is 2.85783 for ²H, −25.58 for ¹⁷O, 772 for ¹¹⁵In, 107 for ⁷¹Ga and 122 for ⁶⁷Zn, in mb (Pyykkö, Mol. Phys. 116, 1328, 2018), the last good to 8%. The cores are frozen, so their polarisation is left out. The atoms described are any H, any hydroxyl's O, the nearest metal to any H on metal and, where electrons are trapped, the nearby metal or pair of metals whose spheres gain most s electrons in r²SCAN. Beside an H, those must also match the metals that hold the electrons in our DFT code. If that leaves no O or no metal, the most changed one is added, which is that within 4 Å whose 1s level the defect moves most, up or down. In, Ga and Zn count as bonded to O within 2.65, 2.35 and 2.5 Å, and to H within 2.45, 2.2 and 2.25, and H to O within 1.3. Against PySCF's r²SCAN with all electrons in 11 small molecules, the gradients at In, Ga and Zn were on average 10 to 12% too small with the usual potentials, and 2 to 4% with semicore ones, which free the next s and p shells. With either they were about 4% too small at O, and 3% too large at H. In four cells of amorphous InGaZnO₄, semicore potentials raised In's by 10%, Ga's by 9% and Zn's by 4%. No value here is corrected for that. In five defects' cells with the usual potentials, a cutoff of 600 eV or four k-points moved an element's in r²SCAN by under 1% on average. No larger cell was tried, and no second code has repeated a film. Against seven measured couplings of Zn, Ga and O in crystalline oxides and hydroxides, r²SCAN's median miss was 20%, which misses our bar of 15%, LAK's 20% and HSE06's 18%. r²SCAN's were 20 to 26% too small at three Ga, 43% at the one Zn, and up to 17% too large at three O. With semicore potentials, which we tried afterwards, its median miss was 18%. We found none at In or H, or in a film."], "members": [{"member": "cell 1, site 82, from a later search, Zn 63 (3 O and 1 H)", "note": "Its form is of a sort that in HSE06 is almost never as stable as charge +1, except in Ga-rich films with no In.", "r²SCAN": 48.7, "LAK": 49.7, "HSE06": 49.1}, {"note": "Its form is of a sort that in HSE06 is almost never as stable as charge +1, except in Ga-rich films with no In.", "r²SCAN": 36.8, "LAK": 37.4, "HSE06": 38.0}, {"member": "cell 5, site 133, from a later search, Zn 68 (3 O and 1 H)", "note": "Its form is shallow in r²SCAN, and may ionise in a larger cell. Its form lies over another that a wider search found at its site. Its form is of a sort that in HSE06 is almost never as stable as charge +1, except in Ga-rich films with no In.", "r²SCAN": 17.7, "LAK": 18.1, "HSE06": 18.4}, {"member": "cell 8, site 119, Zn 71 (4 O and 1 H)", "note": "Its form is shallow in r²SCAN, and may ionise in a larger cell. Its form leaves a lasting rearrangement of the film. Its form is of a sort that in HSE06 is almost never as stable as charge +1, except in Ga-rich films with no In.", "r²SCAN": 17.4, "LAK": 18.1, "HSE06": 18.1}], "agreement": {"margin": 0.2, "all methods": {"on_each_member's_sign": {"agree": 4, "disagree": 0}, "on_each_pair's_order": {"agree": 5, "disagree": 0, "too_close_to_tell": 1}}, "LAK against r²SCAN": {"on_each_member's_sign": {"agree": 4, "disagree": 0}, "on_each_pair's_order": {"agree": 5, "disagree": 0, "too_close_to_tell": 1}, "mean_difference": 0.675, "mean_absolute_difference_as_percent_of_the_mean_size": 2.2, "mean_absolute_difference_in_changes_between_members_as_percent_of_their_mean_size": 1.7}, "HSE06 against r²SCAN": {"on_each_member's_sign": {"agree": 4, "disagree": 0}, "on_each_pair's_order": {"agree": 6, "disagree": 0}, "mean_difference": 0.75, "mean_absolute_difference_as_percent_of_the_mean_size": 2.5, "mean_absolute_difference_in_changes_between_members_as_percent_of_their_mean_size": 2.1}}}, {"quantity": "the size of ¹¹⁵In's C_Q at the nearest metal to an H on metal at charge +1, in MHz", "methods_and_checks": ["Plane-wave PAW DFT in VASP 6.6.1, with the potentials In_d, Ga_d_GW, Zn, O and H, at 450 eV, in a periodic amorphous cell of about 72 metal atoms, made self-consistent at the one k-point (¼, ¼, ¼). Each run begins with a rough one in PBEsol, which in a charged cell gives a BRMIX warning, as it starts from neutral atoms. Every run is a single point at a structure that r²SCAN relaxed in our DFT code, in a cell that a learned potential had quenched. A defect's structure is a minimum from a search about one site. It needn't be the lowest there, nor its charge the stable one. The cell has one defect for about 100 O, and a uniform background cancels any charge. Its O are matched to the perfect film's by the least movement, which also names any vacant site, and a distance from the defect is from the nearest of that site and its H. r²SCAN and LAK are meta-GGAs, and HSE06 is a screened hybrid. A quadrupole coupling, as NMR sees it, is C_Q = eQV_zz/h, where V_zz is the largest principal value in size of the electric field gradient at the nucleus, with the atoms at rest and no spin. η is that tensor's asymmetry, from 0 to 1, and near 1 the sign of C_Q means little. Q is 2.85783 for ²H, −25.58 for ¹⁷O, 772 for ¹¹⁵In, 107 for ⁷¹Ga and 122 for ⁶⁷Zn, in mb (Pyykkö, Mol. Phys. 116, 1328, 2018), the last good to 8%. The cores are frozen, so their polarisation is left out. The atoms described are any H, any hydroxyl's O, the nearest metal to any H on metal and, where electrons are trapped, the nearby metal or pair of metals whose spheres gain most s electrons in r²SCAN. Beside an H, those must also match the metals that hold the electrons in our DFT code. If that leaves no O or no metal, the most changed one is added, which is that within 4 Å whose 1s level the defect moves most, up or down. In, Ga and Zn count as bonded to O within 2.65, 2.35 and 2.5 Å, and to H within 2.45, 2.2 and 2.25, and H to O within 1.3. Against PySCF's r²SCAN with all electrons in 11 small molecules, the gradients at In, Ga and Zn were on average 10 to 12% too small with the usual potentials, and 2 to 4% with semicore ones, which free the next s and p shells. With either they were about 4% too small at O, and 3% too large at H. In four cells of amorphous InGaZnO₄, semicore potentials raised In's by 10%, Ga's by 9% and Zn's by 4%. No value here is corrected for that. In five defects' cells with the usual potentials, a cutoff of 600 eV or four k-points moved an element's in r²SCAN by under 1% on average. No larger cell was tried, and no second code has repeated a film. Against seven measured couplings of Zn, Ga and O in crystalline oxides and hydroxides, r²SCAN's median miss was 20%, which misses our bar of 15%, LAK's 20% and HSE06's 18%. r²SCAN's were 20 to 26% too small at three Ga, 43% at the one Zn, and up to 17% too large at three O. With semicore potentials, which we tried afterwards, its median miss was 18%. We found none at In or H, or in a film."], "members": [{"member": "cell 4, site 97, In 8 (6 O and 1 H)", "r²SCAN": 208.0, "LAK": 208.0, "HSE06": 220.0}, {"member": "cell 7, site 93, In 0 (5 O and 1 H)", "r²SCAN": 208.0, "LAK": 205.0, "HSE06": 218.0}, {"member": "cell 8, site 119, In 20 (4 O and 1 H)", "note": "Its form leaves a lasting rearrangement of the film.", "r²SCAN": 369.0, "LAK": 365.0, "HSE06": 387.0}], "agreement": {"margin": 2.0, "all methods": {"on_each_member's_sign": {"agree": 3, "disagree": 0}, "on_each_pair's_order": {"agree": 2, "disagree": 0, "too_close_to_tell": 1}}, "LAK against r²SCAN": {"on_each_member's_sign": {"agree": 3, "disagree": 0}, "on_each_pair's_order": {"agree": 2, "disagree": 0, "too_close_to_tell": 1}, "mean_difference": -2.33, "mean_absolute_difference_as_percent_of_the_mean_size": 0.9, "mean_absolute_difference_in_changes_between_members_as_percent_of_their_mean_size": 2.5}, "HSE06 against r²SCAN": {"on_each_member's_sign": {"agree": 3, "disagree": 0}, "on_each_pair's_order": {"agree": 2, "disagree": 0, "too_close_to_tell": 1}, "mean_difference": 13.3, "mean_absolute_difference_as_percent_of_the_mean_size": 5.1, "mean_absolute_difference_in_changes_between_members_as_percent_of_their_mean_size": 5.0}}}]}